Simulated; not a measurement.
{"material": "Ni₂Ga₃ on Ge(001)", "family": "metallic compounds on silicon and germanium", "design": {"semiconductor": "Ge", "face": "(001)", "contact": "Ni2Ga3"}, "name": "Ni₂Ga₃ on Ge(001)", "semiconductor": "Ge", "semiconductor_face": "(001)", "contact": "Ni2Ga3", "contact_structure": "relaxed from COD 7221118", "contact_space_group": "P-3m1", "spin": "none, so any magnetic order is left out", "terminating_element": null, "segregated_element": null, "method": "Periodic cells of alternating semiconductor and contact, each with two interfaces and its own orientation of the contact, which takes the strain. The learned potential PET-MAD chose each cell's endings and arrangement. Our DFT code then relaxed all but the semiconductor's middle in r²SCAN (PAW, 480 eV). A barrier joins r²SCAN's Fermi level to the bulk's HSE06 band edges through the electrostatic potential in that middle, with spin–orbit coupling in the valence edge. It and the interface energy are means of the cell's two interfaces. The interface energy is against the bulk semiconductor and the strained contact, whose strain energy is the learned potential's, at the chemical potentials given, which are in the middle of any range that is left free, and against the pure element for any added atoms. That with no reservoir has each cell at the potentials that favour it least, of those that the two crystals allow. A relaxation has settled once its forces are under 0.12 eV/Å and the next step promises under 0.03 eV, or once they are under 0.35 eV/Å and two steps have gained under 0.03 eV.", "check_against_measurements": {"summary": "This method failed its comparison with measurements on such contacts. Against published barriers of 12 compound contacts on Si and Ge, half of them sputtered nitrides and most with one reading, it was 0.30 eV off (root mean square). The difference between two contacts was 0.36 eV off, which is worse than the 0.26 eV of predicting none, and had the right sign in only 7 of 18 pairs that differ by 0.2 eV or more. Three of the nitrides, including the worst miss, had an amorphous layer at the interface, which the calculation lacks, but it fails without them too. SiGe and interface energies are unchecked. So these values are this method's, and aren't known to be a real contact's.", "properties": {}}, "known_limit": "In the comparison with measurements, six of the seven contacts on Ge whose electron barriers were calculated under 0.35 eV measure 0.49 to 0.60 eV. So a low calculated electron barrier on Ge, or a high one for holes, is probably not a real contact's.", "notes": ["every interface is clean and at 0 K; the search lets the outer 3 to 4 Å of each crystal mix, which for a reactive metal can take up most or all of the contact, as that may be only 11 Å thick", "the search is short and can miss the lowest arrangement, and the barriers have no image lowering or band bending", "the k-mesh is shifted to leave out the zone's centre, so states at a band's very edge aren't sampled; a negative barrier means that the Fermi level lies in the band, and its size is rough", "VASP supplied the band edges' small steps from the k-mesh to the true extrema, and the spin–orbit shift"], "electron_barrier_eV": 0.53, "hole_barrier_eV": 0.12, "hse06_band_gap_eV": 0.65, "interface_energy_J_per_m2": 0.95, "interface_energy_with_no_reservoir_J_per_m2": 1.18, "values_are": "means over the cells", "cells_without_a_result": 0, "barrier_standard_error_eV": 0.1, "barrier_standard_error_is": "from the 0.14 eV by which such a contact's cells usually scatter", "chemical_potentials_against_the_elements_eV": {"Ge": 0.0, "Ni": -0.53, "Ga": -0.35}, "cells": [{"contact_face": "(01-11)", "contact_strains_percent": [0.8, -0.2], "area_angstrom2": 96.6, "formula": "Ga59Ge92Ni42", "electron_barrier_eV": 0.63, "hole_barrier_eV": 0.03, "interface_energy_J_per_m2": 0.93, "depth_of_the_deepest_atom_whose_bonding_differs_from_the_bulks_angstrom": 4.1, "k_mesh": [4, 2, 1], "largest_force_eV_per_angstrom": 0.042, "relaxation_settled": true, "thickest_mixed_layer_angstrom": 1.3, "contact_atoms": 101, "contact_atoms_over_3.6_angstrom_from_the_semiconductors": 67, "structure_from_the_learned_potential": {"lattice_angstrom": [[8.027, 0.0, 0.0], [0.0, 12.04, 0.0], [-2.006, 5.504, 36.029]], "species": ["Ni", "Ni", "Ni", "Ni", "Ga", "Ga", "Ga", "Ga", "Ga", "Ga", "Ga", "Ga", "Ni", "Ni", "Ni", "Ni", "Ga", "Ga", "Ga", "Ga", "Ni", "Ni", "Ni", "Ni", "Ga", "Ga", "Ge", "Ga", "Ge", "Ge", "Ga", "Ni", "Ge", "Ge", "Ge", "Ge", "Ge", "Ge", "Ge", "Ge", "Ge", "Ge", "Ge", "Ge", "Ge", "Ge", "Ge", "Ge", "Ge", "Ge", "Ge", "Ge", "Ge", "Ge", "Ge", "Ge", "Ge", "Ge", "Ge", "Ge", "Ge", "Ge", "Ge", "Ge", "Ge", "Ge", "Ge", "Ge", "Ge", "Ge", "Ge", "Ge", "Ge", "Ge", "Ge", "Ge", "Ge", "Ge", "Ge", "Ge", "Ge", "Ge", "Ge", "Ge", "Ge", "Ge", "Ge", "Ge", "Ge", "Ge", "Ge", "Ge", "Ge", "Ge", "Ge", "Ge", "Ge", "Ge", "Ge", "Ge", "Ge", "Ge", "Ge", "Ge", "Ge", "Ge", "Ge", "Ge", "Ge", "Ge", "Ge", "Ge", "Ge", "Ge", "Ge", "Ge", "Ge", "Ni", "Ge", "Ge", "Ge", "Ga", "Ga", "Ga", "Ge", "Ni", "Ni", "Ni", "Ni", "Ga", "Ga", "Ga", "Ga", "Ni", "Ni", "Ni", "Ni", "Ga", "Ga", "Ga", "Ga", "Ga", "Ga", "Ga", "Ga", "Ni", "Ni", "Ni", "Ni", "Ga", "Ga", "Ga", "Ga", "Ni", "Ni", "Ni", "Ni", "Ga", "Ga", "Ga", "Ga", "Ga", "Ga", "Ga", "Ga", "Ni", "Ni", "Ni", "Ni", "Ga", "Ga", "Ga", "Ga", "Ni", "Ni", "Ni", "Ni", "Ga", "Ga", "Ga", "Ga", "Ga", "Ga", "Ga", "Ga", "Ni", "Ni", "Ni", "Ni", "Ga", "Ga", "Ga", "Ga"], "cartesian_positions_angstrom": [[1.895, 1.889, -15.413], [5.911, 1.883, -15.411], [3.884, 7.884, -15.384], [7.911, 7.884, -15.365], [3.901, 0.35, -15.158], [7.92, 0.33, -15.121], [5.876, 6.344, -15.048], [1.887, 6.353, -15.015], [3.882, 9.868, -14.013], [5.929, 3.866, -13.993], [1.885, 3.881, -13.98], [7.915, 9.864, -13.982], [3.905, 2.276, -13.662], [5.878, 8.3, -13.632], [7.926, 2.261, -13.62], [1.868, 8.269, -13.548], [5.937, 0.908, -13.209], [1.89, 0.918, -13.209], [7.793, 6.986, -13.067], [3.908, 7.154, -12.975], [3.916, 11.894, -12.672], [7.925, 11.823, -12.535], [5.832, 5.772, -12.466], [1.939, 5.819, -12.388], [5.817, 10.36, -12.368], [1.991, 10.409, -12.321], [3.897, 4.33, -12.296], [7.914, 4.396, -12.24], [3.954, 1.916, -11.28], [7.966, 1.926, -11.259], [1.075, 7.925, -11.164], [6.545, 8.223, -11.052], [7.83, 10.356, -10.648], [5.359, 6.012, -10.175], [2.707, 5.922, -10.095], [5.144, 10.018, -9.918], [2.584, 10.091, -9.855], [5.963, 2.016, -9.848], [1.962, 2.017, -9.846], [6.027, 7.976, -8.673], [2.078, 7.969, -8.59], [5.96, 4.12, -8.581], [5.969, 11.973, -8.539], [2.036, 4.082, -8.53], [2.043, 0.012, -8.444], [8.038, 8.03, -7.205], [8.002, 4.082, -7.168], [4.073, 7.985, -7.118], [8.002, 12.001, -7.117], [4.015, 4.002, -7.074], [4.032, 0.031, -7.018], [4.019, 2.028, -5.638], [4.017, 6.006, -5.666], [4.018, 10.012, -5.681], [-0.009, 2.027, -5.726], [-0.002, 6.056, -5.702], [-0.001, 10.003, -5.696], [6.02, 10.033, -4.257], [6.02, 2.007, -4.257], [6.02, 6.02, -4.257], [2.007, 10.033, -4.257], [2.007, 2.007, -4.257], [2.007, 6.02, -4.257], [6.02, 12.04, -2.838], [6.02, 4.013, -2.838], [6.02, 8.027, -2.838], [2.007, 12.04, -2.838], [2.007, 4.013, -2.838], [2.007, 8.027, -2.838], [0.0, 8.027, -1.419], [0.0, 0.0, -1.419], [0.0, 4.013, -1.419], [4.013, 8.027, -1.419], [4.013, 0.0, -1.419], [4.013, 4.013, -1.419], [0.0, 10.033, 0.0], [0.0, 2.007, 0.0], [0.0, 6.02, 0.0], [4.013, 10.033, 0.0], [4.013, 2.007, 0.0], [4.013, 6.02, 0.0], [2.007, 6.02, 1.419], [2.007, 10.033, 1.419], [2.007, 2.007, 1.419], [6.02, 6.02, 1.419], [6.02, 10.033, 1.419], [6.02, 2.007, 1.419], [2.007, 8.027, 2.838], [2.007, 12.04, 2.838], [2.007, 4.013, 2.838], [6.02, 8.027, 2.838], [6.02, 12.04, 2.838], [6.02, 4.013, 2.838], [4.013, 4.013, 4.257], [4.013, 8.027, 4.257], [4.013, 0.0, 4.257], [8.027, 4.013, 4.257], [8.027, 8.027, 4.257], [8.027, 0.0, 4.257], [3.999, 5.983, 5.697], [4.01, 10.016, 5.625], [4.057, 2.067, 5.756], [7.992, 6.025, 5.642], [7.994, 10.065, 5.698], [8.044, 1.971, 5.733], [2.023, 10.055, 7.048], [1.948, 5.98, 7.069], [6.021, 5.91, 7.104], [5.954, 10.066, 7.111], [2.015, 2.091, 7.204], [6.076, 2.049, 7.25], [5.958, 7.976, 8.402], [1.953, 8.016, 8.404], [2.68, 11.986, 8.451], [5.252, 12.021, 8.503], [1.345, 4.158, 8.658], [6.708, 4.112, 8.725], [6.386, 1.869, 9.666], [0.823, 1.663, 9.834], [7.958, 8.061, 9.818], [3.949, 7.965, 9.827], [3.872, 5.46, 10.733], [7.927, 5.538, 10.795], [1.914, 11.423, 10.8], [5.98, 11.554, 10.842], [1.876, 4.026, 10.966], [5.891, 4.119, 10.976], [3.959, 10.056, 11.179], [7.896, 10.064, 11.223], [3.942, 2.731, 11.342], [1.911, 8.958, 11.739], [5.916, 8.91, 11.751], [7.8, 2.962, 11.764], [1.872, 1.606, 12.032], [7.932, 7.59, 12.156], [3.888, 7.586, 12.172], [5.871, 1.547, 12.142], [3.87, 0.02, 12.465], [5.875, 6.001, 12.502], [1.921, 5.981, 12.497], [7.966, 0.009, 12.538], [1.927, 3.506, 13.541], [5.825, 3.518, 13.566], [3.905, 9.528, 13.663], [7.918, 9.512, 13.688], [3.884, 1.975, 13.872], [1.892, 7.97, 13.937], [5.908, 7.965, 13.952], [7.906, 1.963, 13.938], [7.913, 6.698, 14.425], [1.9, 0.752, 14.433], [3.896, 6.716, 14.447], [5.89, 0.72, 14.436], [3.892, 11.52, 14.994], [5.901, 5.474, 14.995], [7.915, 11.526, 15.007], [1.889, 5.47, 14.988], [5.905, 9.962, 15.355], [7.904, 3.937, 15.302], [1.895, 9.962, 15.352], [3.88, 3.928, 15.323], [5.907, 7.459, 16.423], [7.908, 1.462, 16.413], [1.886, 7.459, 16.415], [3.894, 1.457, 16.398], [7.909, 5.917, 16.731], [1.892, 11.952, 16.736], [3.896, 5.914, 16.735], [5.9, 11.953, 16.738], [1.886, 4.656, 17.268], [3.898, 10.71, 17.288], [5.904, 4.651, 17.268], [7.909, 10.712, 17.294], [5.905, 9.45, 17.827], [7.91, 3.416, 17.824], [1.89, 9.45, 17.82], [3.894, 3.412, 17.817], [7.911, 7.908, 18.136], [1.886, 1.866, 18.151], [3.896, 7.902, 18.134], [5.902, 1.866, 18.154], [7.906, 5.407, 19.203], [1.88, 11.43, 19.238], [3.908, 5.401, 19.206], [5.902, 11.432, 19.248], [1.884, 3.846, 19.555], [3.899, 9.884, 19.562], [5.907, 3.843, 19.556], [7.91, 9.891, 19.577], [3.895, 2.591, 20.109], [5.907, 8.634, 20.113], [7.906, 2.581, 20.124], [1.895, 8.647, 20.109]]}, "structure_relaxed_in_r2scan": {"lattice_angstrom": [[8.027, 0.0, 0.0], [0.0, 12.04, 0.0], [-2.013, 5.56, 36.023]], "species": ["Ni", "Ni", "Ni", "Ni", "Ga", "Ga", "Ga", "Ga", "Ga", "Ga", "Ga", "Ga", "Ni", "Ni", "Ni", "Ni", "Ga", "Ga", "Ga", "Ga", "Ni", "Ni", "Ni", "Ni", "Ga", "Ga", "Ge", "Ga", "Ge", "Ge", "Ga", "Ni", "Ge", "Ge", "Ge", "Ge", "Ge", "Ge", "Ge", "Ge", "Ge", "Ge", "Ge", "Ge", "Ge", "Ge", "Ge", "Ge", "Ge", "Ge", "Ge", "Ge", "Ge", "Ge", "Ge", "Ge", "Ge", "Ge", "Ge", "Ge", "Ge", "Ge", "Ge", "Ge", "Ge", "Ge", "Ge", "Ge", "Ge", "Ge", "Ge", "Ge", "Ge", "Ge", "Ge", "Ge", "Ge", "Ge", "Ge", "Ge", "Ge", "Ge", "Ge", "Ge", "Ge", "Ge", "Ge", "Ge", "Ge", "Ge", "Ge", "Ge", "Ge", "Ge", "Ge", "Ge", "Ge", "Ge", "Ge", "Ge", "Ge", "Ge", "Ge", "Ge", "Ge", "Ge", "Ge", "Ge", "Ge", "Ge", "Ge", "Ge", "Ge", "Ge", "Ge", "Ge", "Ge", "Ni", "Ge", "Ge", "Ge", "Ga", "Ga", "Ga", "Ge", "Ni", "Ni", "Ni", "Ni", "Ga", "Ga", "Ga", "Ga", "Ni", "Ni", "Ni", "Ni", "Ga", "Ga", "Ga", "Ga", "Ga", "Ga", "Ga", "Ga", "Ni", "Ni", "Ni", "Ni", "Ga", "Ga", "Ga", "Ga", "Ni", "Ni", "Ni", "Ni", "Ga", "Ga", "Ga", "Ga", "Ga", "Ga", "Ga", "Ga", "Ni", "Ni", "Ni", "Ni", "Ga", "Ga", "Ga", "Ga", "Ni", "Ni", "Ni", "Ni", "Ga", "Ga", "Ga", "Ga", "Ga", "Ga", "Ga", "Ga", "Ni", "Ni", "Ni", "Ni", "Ga", "Ga", "Ga", "Ga"], "cartesian_positions_angstrom": [[1.902, 1.865, -15.408], [5.92, 1.858, -15.41], [3.894, 7.855, -15.391], [7.915, 7.853, -15.37], [3.908, 0.325, -15.137], [7.929, 0.291, -15.092], [5.884, 6.325, -15.034], [1.894, 6.332, -14.991], [3.888, 9.835, -14.004], [5.934, 3.839, -13.988], [1.882, 3.851, -13.965], [7.923, 9.827, -13.975], [3.911, 2.275, -13.669], [5.882, 8.297, -13.627], [7.93, 2.243, -13.627], [1.878, 8.269, -13.542], [5.937, 0.907, -13.206], [1.893, 0.912, -13.201], [7.799, 6.963, -13.072], [3.908, 7.137, -12.968], [3.917, 11.9, -12.666], [7.923, 11.815, -12.545], [5.831, 5.758, -12.491], [1.935, 5.808, -12.405], [5.823, 10.361, -12.371], [1.999, 10.403, -12.325], [3.895, 4.34, -12.287], [7.913, 4.401, -12.239], [3.952, 1.948, -11.275], [7.964, 1.901, -11.261], [1.051, 7.865, -11.136], [6.622, 8.266, -11.033], [7.85, 10.401, -10.607], [5.348, 5.997, -10.178], [2.717, 5.911, -10.096], [5.157, 10.011, -9.915], [2.549, 10.118, -9.846], [5.96, 2.032, -9.846], [1.961, 2.045, -9.842], [6.012, 7.951, -8.665], [2.056, 7.979, -8.588], [5.958, 4.13, -8.575], [5.971, 11.981, -8.541], [2.021, 4.104, -8.518], [2.039, 0.037, -8.432], [8.024, 8.031, -7.186], [7.992, 4.086, -7.158], [4.058, 7.99, -7.124], [7.997, 12.012, -7.106], [4.009, 4.008, -7.08], [4.035, 0.029, -7.017], [4.02, 2.032, -5.641], [4.014, 6.008, -5.669], [4.016, 10.012, -5.683], [-0.01, 2.036, -5.727], [-0.004, 6.052, -5.695], [-0.002, 10.009, -5.69], [6.02, 10.033, -4.257], [6.02, 2.007, -4.257], [6.02, 6.02, -4.257], [2.007, 10.033, -4.257], [2.007, 2.007, -4.257], [2.007, 6.02, -4.257], [6.02, 12.04, -2.838], [6.02, 4.013, -2.838], [6.02, 8.027, -2.838], [2.007, 12.04, -2.838], [2.007, 4.013, -2.838], [2.007, 8.027, -2.838], [0.0, 8.027, -1.419], [0.0, 0.0, -1.419], [0.0, 4.013, -1.419], [4.013, 8.027, -1.419], [4.013, 0.0, -1.419], [4.013, 4.013, -1.419], [0.0, 10.033, 0.0], [0.0, 2.007, 0.0], [0.0, 6.02, 0.0], [4.013, 10.033, 0.0], [4.013, 2.007, 0.0], [4.013, 6.02, 0.0], [2.007, 6.02, 1.419], [2.007, 10.033, 1.419], [2.007, 2.007, 1.419], [6.02, 6.02, 1.419], [6.02, 10.033, 1.419], [6.02, 2.007, 1.419], [2.007, 8.027, 2.838], [2.007, 12.04, 2.838], [2.007, 4.013, 2.838], [6.02, 8.027, 2.838], [6.02, 12.04, 2.838], [6.02, 4.013, 2.838], [4.013, 4.013, 4.257], [4.013, 8.027, 4.257], [4.013, 0.0, 4.257], [8.027, 4.013, 4.257], [8.027, 8.027, 4.257], [8.027, 0.0, 4.257], [4.005, 5.981, 5.697], [4.004, 10.015, 5.628], [4.048, 2.06, 5.742], [8.002, 6.023, 5.64], [7.994, 10.066, 5.697], [8.041, 1.969, 5.725], [2.016, 10.06, 7.053], [1.957, 5.968, 7.069], [6.033, 5.901, 7.094], [5.955, 10.058, 7.102], [2.015, 2.088, 7.179], [6.056, 2.046, 7.224], [5.963, 7.964, 8.395], [1.957, 8.006, 8.402], [2.676, 11.997, 8.449], [5.253, 12.011, 8.486], [1.339, 4.13, 8.633], [6.742, 4.114, 8.714], [6.418, 1.865, 9.638], [0.808, 1.622, 9.843], [7.96, 8.079, 9.809], [3.958, 7.92, 9.823], [3.87, 5.443, 10.7], [7.914, 5.549, 10.79], [1.92, 11.415, 10.804], [5.981, 11.526, 10.823], [1.868, 4.019, 10.973], [5.895, 4.109, 10.984], [3.964, 10.035, 11.178], [7.897, 10.052, 11.227], [3.944, 2.739, 11.36], [1.914, 8.949, 11.744], [5.92, 8.9, 11.759], [7.813, 2.971, 11.764], [1.885, 1.595, 12.046], [7.935, 7.579, 12.176], [3.898, 7.586, 12.194], [5.891, 1.525, 12.125], [3.882, 0.023, 12.461], [5.867, 5.999, 12.499], [1.931, 5.991, 12.483], [7.959, 0.01, 12.532], [1.934, 3.516, 13.519], [5.831, 3.511, 13.551], [3.91, 9.54, 13.651], [7.923, 9.525, 13.669], [3.887, 1.977, 13.876], [1.895, 7.97, 13.94], [5.914, 7.959, 13.954], [7.91, 1.962, 13.936], [7.918, 6.684, 14.417], [1.901, 0.753, 14.431], [3.898, 6.708, 14.44], [5.895, 0.73, 14.425], [3.899, 11.522, 14.995], [5.906, 5.468, 15.006], [7.918, 11.52, 15.013], [1.89, 5.467, 14.999], [5.911, 9.975, 15.348], [7.912, 3.937, 15.31], [1.9, 9.976, 15.347], [3.886, 3.93, 15.328], [5.912, 7.46, 16.421], [7.915, 1.462, 16.415], [1.885, 7.464, 16.413], [3.901, 1.456, 16.403], [7.912, 5.93, 16.735], [1.898, 11.967, 16.739], [3.897, 5.932, 16.737], [5.909, 11.969, 16.735], [1.89, 4.675, 17.276], [3.901, 10.719, 17.272], [5.905, 4.663, 17.27], [7.915, 10.726, 17.287], [5.908, 9.461, 17.819], [7.916, 3.425, 17.817], [1.893, 9.46, 17.816], [3.895, 3.427, 17.814], [7.912, 7.928, 18.142], [1.891, 1.894, 18.15], [3.898, 7.925, 18.137], [5.908, 1.887, 18.158], [7.899, 5.421, 19.206], [1.884, 11.449, 19.233], [3.914, 5.416, 19.21], [5.903, 11.451, 19.245], [1.884, 3.884, 19.557], [3.904, 9.918, 19.546], [5.908, 3.874, 19.55], [7.911, 9.927, 19.566], [3.894, 2.618, 20.111], [5.909, 8.67, 20.114], [7.906, 2.609, 20.129], [1.895, 8.686, 20.107]]}}, {"contact_face": "(10-11)", "contact_strains_percent": [0.8, -0.2], "area_angstrom2": 96.6, "formula": "Ga49Ge96Ni40", "electron_barrier_eV": 0.44, "hole_barrier_eV": 0.22, "interface_energy_J_per_m2": 0.97, "rough_electron_barriers_at_the_semiconductors_upper_and_lower_faces_from_the_field_in_its_middle_eV": [0.5, 0.37], "k_mesh": [4, 2, 1], "largest_force_eV_per_angstrom": 0.048, "relaxation_settled": true, "thickest_mixed_layer_angstrom": 0.0, "contact_atoms": 89, "contact_atoms_over_3.6_angstrom_from_the_semiconductors": 56, "structure_from_the_learned_potential": {"lattice_angstrom": [[8.027, 0.0, 0.0], [0.0, 12.04, 0.0], [-4.026, -5.795, 35.056]], "species": ["Ni", "Ni", "Ni", "Ni", "Ni", "Ni", "Ni", "Ni", "Ga", "Ga", "Ga", "Ga", "Ga", "Ga", "Ga", "Ga", "Ga", "Ga", "Ga", "Ga", "Ni", "Ni", "Ni", "Ni", "Ni", "Ni", "Ni", "Ni", "Ga", "Ge", "Ge", "Ge", "Ge", "Ge", "Ge", "Ge", "Ge", "Ge", "Ge", "Ge", "Ge", "Ge", "Ge", "Ge", "Ge", "Ge", "Ge", "Ge", "Ge", "Ge", "Ge", "Ge", "Ge", "Ge", "Ge", "Ge", "Ge", "Ge", "Ge", "Ge", "Ge", "Ge", "Ge", "Ge", "Ge", "Ge", "Ge", "Ge", "Ge", "Ge", "Ge", "Ge", "Ge", "Ge", "Ge", "Ge", "Ge", "Ge", "Ge", "Ge", "Ge", "Ge", "Ge", "Ge", "Ge", "Ge", "Ge", "Ge", "Ge", "Ge", "Ge", "Ge", "Ge", "Ge", "Ge", "Ge", "Ge", "Ge", "Ge", "Ge", "Ge", "Ge", "Ge", "Ge", "Ge", "Ge", "Ge", "Ge", "Ge", "Ge", "Ge", "Ge", "Ge", "Ge", "Ge", "Ge", "Ge", "Ge", "Ge", "Ge", "Ge", "Ge", "Ge", "Ge", "Ge", "Ni", "Ni", "Ni", "Ni", "Ni", "Ni", "Ni", "Ni", "Ga", "Ga", "Ga", "Ga", "Ga", "Ga", "Ga", "Ga", "Ga", "Ga", "Ga", "Ga", "Ni", "Ni", "Ni", "Ni", "Ni", "Ni", "Ni", "Ni", "Ga", "Ga", "Ga", "Ga", "Ga", "Ga", "Ga", "Ga", "Ga", "Ga", "Ga", "Ga", "Ni", "Ni", "Ni", "Ni", "Ni", "Ni", "Ni", "Ni", "Ga", "Ga", "Ga", "Ga", "Ga", "Ga", "Ga", "Ga", "Ga", "Ga", "Ga", "Ga"], "cartesian_positions_angstrom": [[2.007, 4.061, -14.14], [6.032, 4.063, -14.139], [4.021, 10.077, -14.098], [8.033, 10.076, -14.085], [8.032, 5.85, -13.997], [4.02, 5.881, -14.008], [6.035, 11.884, -13.934], [2.003, 11.884, -13.934], [1.984, 2.049, -12.752], [6.051, 2.049, -12.752], [4.017, 3.819, -12.755], [2.021, 6.055, -12.691], [6.018, 6.057, -12.691], [4.018, 8.079, -12.656], [8.031, 8.144, -12.59], [6.017, 9.884, -12.585], [2.018, 9.884, -12.584], [4.018, 12.007, -12.555], [8.031, 11.876, -12.462], [8.028, 3.95, -12.426], [8.031, 6.136, -11.352], [8.032, 1.888, -11.291], [4.019, 6.081, -11.269], [5.994, 0.081, -11.192], [2.042, 0.08, -11.192], [4.02, 1.95, -11.174], [2.048, 7.982, -11.114], [5.993, 7.985, -11.113], [4.02, 4.04, -10.208], [5.283, 10.054, -10.071], [2.754, 10.054, -10.07], [1.885, 5.903, -9.965], [1.91, 2.125, -9.958], [6.151, 5.904, -9.965], [6.132, 2.124, -9.957], [2.035, 12.036, -8.653], [6.01, 12.035, -8.654], [2.035, 8.039, -8.634], [6.0, 8.039, -8.633], [1.945, 4.023, -8.375], [6.093, 4.023, -8.374], [8.034, 11.969, -7.223], [8.03, 8.094, -7.211], [4.022, 0.013, -7.172], [4.017, 8.023, -7.157], [4.019, 4.021, -7.025], [8.032, 4.018, -6.914], [4.014, 1.972, -5.677], [4.014, 6.063, -5.671], [4.015, 10.04, -5.714], [0.001, 1.909, -5.685], [0.001, 6.12, -5.678], [0.001, 10.035, -5.702], [6.02, 10.033, -4.257], [6.02, 2.007, -4.257], [6.02, 6.02, -4.257], [2.007, 10.033, -4.257], [2.007, 2.007, -4.257], [2.007, 6.02, -4.257], [6.02, 12.04, -2.838], [6.02, 4.013, -2.838], [6.02, 8.027, -2.838], [2.007, 12.04, -2.838], [2.007, 4.013, -2.838], [2.007, 8.027, -2.838], [0.0, 8.027, -1.419], [0.0, 0.0, -1.419], [0.0, 4.013, -1.419], [4.013, 8.027, -1.419], [4.013, 0.0, -1.419], [4.013, 4.013, -1.419], [0.0, 10.033, 0.0], [0.0, 2.007, 0.0], [0.0, 6.02, 0.0], [4.013, 10.033, 0.0], [4.013, 2.007, 0.0], [4.013, 6.02, 0.0], [2.007, 6.02, 1.419], [2.007, 10.033, 1.419], [2.007, 2.007, 1.419], [6.02, 6.02, 1.419], [6.02, 10.033, 1.419], [6.02, 2.007, 1.419], [2.007, 8.027, 2.838], [2.007, 12.04, 2.838], [2.007, 4.013, 2.838], [6.02, 8.027, 2.838], [6.02, 12.04, 2.838], [6.02, 4.013, 2.838], [4.013, 4.013, 4.257], [4.013, 8.027, 4.257], [4.013, 0.0, 4.257], [8.027, 4.013, 4.257], [8.027, 8.027, 4.257], [8.027, 0.0, 4.257], [4.001, 6.01, 5.673], [4.001, 10.046, 5.68], [4.021, 2.003, 5.696], [8.031, 6.01, 5.673], [8.031, 10.046, 5.68], [8.011, 2.003, 5.696], [6.015, 5.989, 7.074], [6.015, 10.064, 7.085], [2.002, 5.958, 7.115], [2.001, 1.998, 7.118], [2.002, 10.096, 7.129], [6.014, 1.993, 7.155], [2.004, 8.024, 8.441], [6.017, 8.024, 8.431], [6.01, 4.028, 8.559], [6.012, 12.01, 8.595], [1.998, 3.953, 8.599], [1.999, 0.056, 8.63], [-0.006, 8.014, 9.822], [4.012, 8.014, 9.822], [8.004, 4.023, 10.017], [4.014, 4.022, 10.019], [8.012, 12.016, 10.065], [4.009, 12.014, 10.066], [8.012, 6.162, 11.37], [4.01, 6.162, 11.371], [4.006, 9.86, 11.397], [8.021, 9.861, 11.396], [4.749, 1.992, 11.421], [7.277, 1.992, 11.422], [8.006, 4.045, 12.466], [4.023, 4.046, 12.466], [4.027, 11.967, 12.539], [8.001, 11.968, 12.54], [6.013, 10.14, 12.601], [2.0, 10.18, 12.604], [1.997, 5.876, 12.644], [6.01, 5.904, 12.659], [2.0, 8.073, 13.695], [6.012, 8.076, 13.722], [2.0, 0.164, 13.81], [6.014, 0.084, 13.895], [4.006, 2.156, 13.936], [-0.007, 2.156, 13.936], [1.998, 3.901, 13.937], [6.011, 3.946, 14.015], [4.001, 5.974, 14.025], [-0.003, 5.974, 14.024], [3.998, 9.971, 14.092], [-0.002, 9.97, 14.089], [3.999, 0.151, 15.262], [0.004, 0.15, 15.264], [2.0, 6.181, 15.327], [6.013, 6.18, 15.332], [-0.005, 7.97, 15.427], [4.006, 7.968, 15.426], [2.001, 1.969, 15.434], [6.014, 1.972, 15.456], [4.006, 10.22, 16.71], [8.02, 10.217, 16.703], [6.011, 4.197, 16.711], [2.001, 4.185, 16.676], [8.023, 2.078, 16.801], [4.005, 2.073, 16.804], [2.002, 8.128, 16.746], [6.013, 8.127, 16.75], [6.011, 12.02, 16.83], [1.999, 12.015, 16.814], [8.023, 6.009, 16.883], [4.0, 6.01, 16.891], [6.013, 2.221, 18.125], [2.002, 2.224, 18.121], [8.021, 8.233, 18.127], [4.007, 8.234, 18.127], [6.008, 10.044, 18.233], [2.006, 10.043, 18.233], [8.022, 4.032, 18.27], [4.005, 4.025, 18.273], [5.999, 0.244, 19.5], [2.012, 0.242, 19.491], [8.019, 6.266, 19.562], [4.006, 6.27, 19.574], [2.002, 4.17, 19.594], [6.012, 4.166, 19.599], [4.007, 10.159, 19.606], [8.021, 10.204, 19.549], [8.019, 2.063, 19.693], [4.003, 2.066, 19.725], [1.998, 8.056, 19.658], [6.012, 8.056, 19.658]]}, "structure_relaxed_in_r2scan": {"lattice_angstrom": [[8.027, 0.0, 0.0], [0.0, 12.04, 0.0], [-4.028, -5.846, 35.038]], "species": ["Ni", "Ni", "Ni", "Ni", "Ni", "Ni", "Ni", "Ni", "Ga", "Ga", "Ga", "Ga", "Ga", "Ga", "Ga", "Ga", "Ga", "Ga", "Ga", "Ga", "Ni", "Ni", "Ni", "Ni", "Ni", "Ni", "Ni", "Ni", "Ga", "Ge", "Ge", "Ge", "Ge", "Ge", "Ge", "Ge", "Ge", "Ge", "Ge", "Ge", "Ge", "Ge", "Ge", "Ge", "Ge", "Ge", "Ge", "Ge", "Ge", "Ge", "Ge", "Ge", "Ge", "Ge", "Ge", "Ge", "Ge", "Ge", "Ge", "Ge", "Ge", "Ge", "Ge", "Ge", "Ge", "Ge", "Ge", "Ge", "Ge", "Ge", "Ge", "Ge", "Ge", "Ge", "Ge", "Ge", "Ge", "Ge", "Ge", "Ge", "Ge", "Ge", "Ge", "Ge", "Ge", "Ge", "Ge", "Ge", "Ge", "Ge", "Ge", "Ge", "Ge", "Ge", "Ge", "Ge", "Ge", "Ge", "Ge", "Ge", "Ge", "Ge", "Ge", "Ge", "Ge", "Ge", "Ge", "Ge", "Ge", "Ge", "Ge", "Ge", "Ge", "Ge", "Ge", "Ge", "Ge", "Ge", "Ge", "Ge", "Ge", "Ge", "Ge", "Ge", "Ge", "Ni", "Ni", "Ni", "Ni", "Ni", "Ni", "Ni", "Ni", "Ga", "Ga", "Ga", "Ga", "Ga", "Ga", "Ga", "Ga", "Ga", "Ga", "Ga", "Ga", "Ni", "Ni", "Ni", "Ni", "Ni", "Ni", "Ni", "Ni", "Ga", "Ga", "Ga", "Ga", "Ga", "Ga", "Ga", "Ga", "Ga", "Ga", "Ga", "Ga", "Ni", "Ni", "Ni", "Ni", "Ni", "Ni", "Ni", "Ni", "Ga", "Ga", "Ga", "Ga", "Ga", "Ga", "Ga", "Ga", "Ga", "Ga", "Ga", "Ga"], "cartesian_positions_angstrom": [[2.009, 4.071, -14.149], [6.032, 4.071, -14.148], [4.02, 10.085, -14.081], [8.034, 10.082, -14.061], [8.034, 5.869, -13.991], [4.02, 5.893, -14.002], [6.046, 11.894, -13.917], [1.994, 11.896, -13.913], [1.983, 2.063, -12.738], [6.056, 2.062, -12.736], [4.02, 3.804, -12.789], [2.024, 6.03, -12.674], [6.015, 6.03, -12.675], [4.02, 8.08, -12.647], [8.032, 8.139, -12.572], [6.021, 9.891, -12.577], [2.019, 9.89, -12.575], [4.022, 12.004, -12.537], [8.032, 11.859, -12.413], [8.034, 3.939, -12.435], [8.033, 6.12, -11.355], [8.034, 1.88, -11.274], [4.02, 6.077, -11.271], [5.996, 0.068, -11.16], [2.045, 0.067, -11.163], [4.019, 1.949, -11.198], [2.051, 7.973, -11.115], [5.987, 7.974, -11.116], [4.019, 4.035, -10.246], [5.277, 10.032, -10.061], [2.762, 10.03, -10.061], [1.875, 5.904, -9.952], [1.927, 2.122, -9.951], [6.163, 5.906, -9.951], [6.114, 2.122, -9.949], [2.03, 12.02, -8.648], [6.003, 12.022, -8.646], [2.04, 8.044, -8.623], [5.994, 8.046, -8.623], [1.929, 4.019, -8.369], [6.106, 4.021, -8.37], [8.03, 11.972, -7.22], [8.03, 8.093, -7.213], [4.016, -0.004, -7.173], [4.017, 8.017, -7.155], [4.017, 4.012, -7.023], [8.03, 4.017, -6.902], [4.014, 1.962, -5.679], [4.014, 6.056, -5.67], [4.013, 10.03, -5.716], [0.0, 1.911, -5.682], [0.0, 6.12, -5.676], [0.0, 10.033, -5.7], [6.02, 10.033, -4.257], [6.02, 2.007, -4.257], [6.02, 6.02, -4.257], [2.007, 10.033, -4.257], [2.007, 2.007, -4.257], [2.007, 6.02, -4.257], [6.02, 12.04, -2.838], [6.02, 4.013, -2.838], [6.02, 8.027, -2.838], [2.007, 12.04, -2.838], [2.007, 4.013, -2.838], [2.007, 8.027, -2.838], [0.0, 8.027, -1.419], [0.0, 0.0, -1.419], [0.0, 4.013, -1.419], [4.013, 8.027, -1.419], [4.013, 0.0, -1.419], [4.013, 4.013, -1.419], [0.0, 10.033, 0.0], [0.0, 2.007, 0.0], [0.0, 6.02, 0.0], [4.013, 10.033, 0.0], [4.013, 2.007, 0.0], [4.013, 6.02, 0.0], [2.007, 6.02, 1.419], [2.007, 10.033, 1.419], [2.007, 2.007, 1.419], [6.02, 6.02, 1.419], [6.02, 10.033, 1.419], [6.02, 2.007, 1.419], [2.007, 8.027, 2.838], [2.007, 12.04, 2.838], [2.007, 4.013, 2.838], [6.02, 8.027, 2.838], [6.02, 12.04, 2.838], [6.02, 4.013, 2.838], [4.013, 4.013, 4.257], [4.013, 8.027, 4.257], [4.013, 0.0, 4.257], [8.027, 4.013, 4.257], [8.027, 8.027, 4.257], [8.027, 0.0, 4.257], [4.003, 6.01, 5.676], [4.002, 10.049, 5.677], [4.023, 2.006, 5.696], [8.034, 6.01, 5.677], [8.034, 10.049, 5.677], [8.015, 2.006, 5.696], [6.018, 6.003, 7.077], [6.018, 10.073, 7.078], [2.005, 5.976, 7.12], [2.005, 2.017, 7.113], [2.005, 10.099, 7.12], [6.018, 2.011, 7.154], [2.004, 8.04, 8.444], [6.017, 8.041, 8.434], [6.017, 4.043, 8.563], [6.017, 12.031, 8.58], [2.003, 3.97, 8.602], [2.003, 0.068, 8.607], [-0.003, 8.026, 9.819], [4.011, 8.026, 9.821], [8.009, 4.033, 10.016], [4.025, 4.032, 10.015], [8.018, 12.036, 10.037], [4.015, 12.033, 10.036], [8.005, 6.172, 11.369], [4.024, 6.171, 11.369], [4.018, 9.909, 11.363], [8.007, 9.91, 11.361], [4.75, 2.01, 11.402], [7.279, 2.011, 11.403], [8.001, 4.059, 12.479], [4.026, 4.058, 12.479], [4.034, 11.988, 12.538], [7.993, 11.989, 12.54], [6.013, 10.134, 12.617], [2.0, 10.165, 12.595], [2.0, 5.901, 12.653], [6.014, 5.923, 12.678], [2.0, 8.099, 13.757], [6.012, 8.102, 13.79], [2.001, 0.142, 13.799], [6.013, 0.06, 13.906], [4.0, 2.144, 13.915], [0.001, 2.144, 13.915], [2.002, 3.924, 13.953], [6.014, 3.957, 14.03], [4.003, 6.001, 14.025], [-0.002, 6.0, 14.025], [4.0, 9.954, 14.074], [0.002, 9.949, 14.068], [3.992, 0.154, 15.265], [0.009, 0.148, 15.265], [2.002, 6.163, 15.344], [6.011, 6.16, 15.354], [-0.003, 7.96, 15.451], [4.003, 7.962, 15.451], [2.0, 1.971, 15.423], [6.013, 1.974, 15.449], [4.005, 10.21, 16.704], [8.021, 10.202, 16.695], [6.01, 4.182, 16.719], [2.001, 4.171, 16.681], [8.021, 2.081, 16.788], [4.005, 2.076, 16.792], [2.0, 8.115, 16.756], [6.013, 8.117, 16.757], [6.013, 12.009, 16.816], [2.001, 12.004, 16.803], [8.026, 5.985, 16.884], [4.0, 5.99, 16.894], [6.011, 2.197, 18.121], [2.001, 2.2, 18.115], [8.019, 8.205, 18.119], [4.007, 8.209, 18.122], [6.005, 10.036, 18.233], [2.008, 10.032, 18.234], [8.02, 4.015, 18.279], [4.005, 4.009, 18.287], [5.995, 0.226, 19.494], [2.017, 0.222, 19.486], [8.018, 6.244, 19.574], [4.006, 6.243, 19.579], [1.999, 4.134, 19.597], [6.013, 4.13, 19.604], [4.006, 10.133, 19.592], [8.02, 10.18, 19.523], [8.022, 2.034, 19.688], [4.004, 2.038, 19.726], [1.998, 8.025, 19.65], [6.014, 8.025, 19.648]]}}], "notes_on_the_results": {"notes": ["the search could add or remove atoms at the chemical potentials given, as if from a reservoir, and the interface energy includes what that gained; had the two crystals been their only source, with pure elements left over, the same cells would give 1.18 J/m², or less if those elements reacted in turn"]}, "run_times": ["structure search with the learned potential PET-MAD, 6 runs (135 to 193 atoms): 599 to 1,116 s each on 16 vCPUs (AMD EPYC, Intel Xeon).", "r²SCAN relaxation in our DFT code (193 atoms): 170 s on 60 vCPUs (AMD EPYC).", "r²SCAN single point in our DFT code (193 atoms): 365 s on 60 vCPUs (AMD EPYC).", "r²SCAN relaxation in our DFT code (185 atoms): 279 s on 16 vCPUs (AMD EPYC).", "r²SCAN single point in our DFT code (185 atoms): 239 s on 60 vCPUs (AMD EPYC)."]}